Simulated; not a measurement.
{"material": "amorphous Hf₇₄Al₁₉Si₇ oxide", "nominal_atomic_percent": {"Al": 6.54, "Hf": 25.47, "O": 65.58, "Si": 2.41}, "how_its_cells_were_made": "The learned potential PET-MAD-S 1.6 cooled 6 melts of about 99 atoms (starting temperature 4100 to 4500 K) at 91 to 99 K/ps, with its pressure corrected to DFT's, to 45% of their starting temperature, and then to 300 K in a few ps. VASP, in r²SCAN+rVV10 without spin, then relaxed each glass's atoms and volume at 0 K. Springs kept the hot anions from pairing. So fast a quench leaves more disorder than a real glass has, and the composition may really crystallise or unmix.", "cell": "Number 3 of 6. One cell's values scatter about the glass's.", "atoms_in_the_cell": {"Al": 8, "Hf": 26, "O": 68, "Si": 2}, "structure": {"method": "A learned potential's quench, last relaxed in r²SCAN+rVV10 by our DFT code.", "cubic_cell_side_angstrom": 10.719, "positions_angstrom": {"Al": [[9.23, 7.88, 10.54], [1.17, 6.32, 10.46], [3.8, 5.26, 10.1], [8.72, 7.16, 7.39], [1.04, 0.53, 6.0], [4.16, 2.16, 5.92], [5.44, 8.95, 10.41], [8.43, 2.75, 2.74]], "Hf": [[5.63, 4.3, 1.99], [3.14, 7.38, 2.13], [1.95, 10.62, 3.09], [8.38, 2.85, 8.33], [5.42, 0.85, 2.99], [5.42, 7.32, 7.56], [6.48, 7.43, 1.86], [9.51, 10.27, 8.45], [1.51, 3.34, 8.38], [10.09, 3.27, 0.22], [5.01, 3.24, 8.43], [3.72, 9.24, 5.5], [7.05, 4.19, 5.71], [2.61, 3.31, 3.33], [8.95, 10.24, 1.91], [7.06, 1.41, 0.18], [3.17, 1.94, 0.25], [4.53, 6.02, 4.65], [2.67, 10.64, 8.49], [2.24, 7.11, 7.82], [10.54, 5.65, 2.57], [5.79, 10.7, 7.98], [8.33, 0.45, 5.36], [7.18, 5.54, 9.89], [10.36, 3.11, 4.78], [0.96, 9.46, 0.18]], "O": [[8.7, 9.62, 3.92], [8.96, 6.18, 10.17], [1.24, 1.76, 4.72], [4.58, 9.16, 8.86], [4.93, 8.69, 1.36], [3.77, 7.84, 4.0], [9.34, 8.26, 8.65], [10.17, 3.56, 8.88], [0.46, 4.94, 0.63], [0.71, 10.28, 8.98], [6.9, 4.3, 8.08], [5.73, 2.8, 6.42], [8.14, 8.37, 1.23], [1.75, 7.95, 9.57], [6.88, 7.67, 3.82], [5.96, 5.92, 6.12], [6.56, 0.76, 4.58], [1.63, 6.36, 2.8], [0.12, 7.54, 0.63], [9.62, 9.74, 10.65], [1.19, 2.39, 10.29], [8.87, 1.19, 9.38], [0.64, 6.77, 6.69], [3.39, 3.26, 7.13], [6.73, 2.62, 2.24], [9.28, 1.52, 3.84], [6.49, 1.86, 8.82], [3.67, 3.74, 1.68], [2.48, 1.54, 2.13], [8.61, 2.45, 6.35], [0.66, 3.64, 3.11], [4.0, 10.34, 3.67], [7.2, 6.89, 8.2], [8.61, 7.96, 5.86], [2.26, 9.11, 1.81], [7.03, 5.56, 1.34], [7.67, 10.58, 7.26], [9.07, 5.47, 6.86], [4.08, 6.14, 8.59], [1.52, 5.43, 8.88], [3.12, 4.72, 4.62], [8.94, 1.57, 1.24], [10.45, 5.23, 4.66], [6.55, 10.28, 9.93], [4.13, 1.35, 9.0], [9.4, 7.15, 3.31], [9.25, 4.06, 1.91], [5.86, 4.48, 4.05], [1.77, 9.98, 4.99], [3.7, 7.16, 6.31], [4.12, 0.47, 6.58], [0.24, 10.45, 2.02], [5.07, 1.47, 0.87], [2.62, 10.72, 10.54], [1.63, 1.37, 7.46], [5.54, 9.06, 6.53], [2.89, 6.27, 0.42], [4.81, 6.16, 2.5], [10.14, 0.08, 6.49], [5.38, 4.44, 10.37], [3.25, 3.63, 9.62], [2.47, 9.11, 7.2], [7.97, 3.44, 10.35], [4.14, 2.19, 4.17], [8.37, 3.79, 4.26], [6.99, 0.06, 1.87], [6.07, 7.27, 10.37], [0.54, 3.95, 6.55]], "Si": [[10.59, 5.45, 6.24], [8.43, 8.0, 4.27]]}}, "density": {"method": "The volume that VASP's r²SCAN+rVV10 gave after the learned potential's quench.", "known_error": "It was 4% from the measured density (root mean square) in 45 oxide glasses and dense films.", "g_per_cm3": 8.09}, "thermal_conductivity": {"method": "Calculated by the harmonic theory of Allen and Feldman, in r²SCAN+rVV10 without spin, by our plane-wave PAW DFT code. That relaxed the cell's atoms again at its volume, to 0.003 eV/Å, and found its force constants by perturbation theory, at 500 eV and Γ. They were interpolated to 4×4×4 wavevectors, with the long-ranged forces of the Born charges. A mode's diffusivity sums its couplings to the others by the heat flux, and we gave that sum's delta function a Gaussian's standard deviation of 1.2 meV, which is four spacings of the lower half of the modes. The modes have Bose–Einstein statistics, and the structure is frozen at every temperature. Anharmonicity, the long free paths of sound waves, any electrons' heat and a film's interfaces are left out.", "known_error": "It usually reads low, and it failed its check on films. For about 55 bulk oxide glasses at room temperature, it gave a median 0.8 of the measured value, and 0.65 to 1.1 for eight in ten. About a quarter of those were measured as diffusivities, which we multiplied by our own heat capacities. For 19 oxide and nitride films the median was 0.8 too, but that range was 0.5 to 1.6, and it predicted the changes between one laboratory's films no better than assuming none. In–Zn and In–Ga–Zn oxides read 0.45 to 0.75, and no oxide of Hf or Zr could be checked. Other temperatures are nearly unchecked, and the cold values can be much lower still, as Si₃N₄'s was at 100 K.", "at_300_k_w_per_m_k": 0.865, "along_x_y_and_z_at_300_k_w_per_m_k": [0.896, 0.803, 0.896], "by_temperature_w_per_m_k": {"100 K": 0.397, "150 K": 0.562, "200 K": 0.693, "250 K": 0.792, "300 K": 0.865, "400 K": 0.959, "500 K": 1.01, "600 K": 1.04}}, "dielectric_response": {"method": "Perturbation theory in r²SCAN+rVV10 by our DFT code, on a shifted 2×2×2 mesh, with the ions' part from the harmonic modes at Γ. One soft mode can dominate that part in a cell.", "known_error": "These weren't themselves checked against measurements. In 356 oxide cells both constants were a median 2% above those of a method in VASP, whose static constant erred by about 25% against measured oxides. That one was 1.6 to 1.8 times too high for five of nine films with much La or Zr, and only 0.4 to 0.6 of the four highest measured constants, those of Nb₂O₅, SrTa₂O₆, LaLuO₃ and a bismuth borate.", "electronic_dielectric_constant": 4.03, "static_dielectric_constant": 17.0, "mean_born_charges_e": {"Al": 2.95, "Hf": 4.93, "O": -2.34, "Si": 3.52}}, "run_times": ["r²SCAN+rVV10 relaxation, perturbation theory with a field and Allen–Feldman sums in our DFT code (104 atoms): 816 s on 16 vCPUs (AMD EPYC)."]}